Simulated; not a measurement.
{"formula": "Ba2AlUS6", "space_group": "Fm-3m", "property": "orbital make-up of the electronic states", "method": {"name": "r²SCAN, with Löwdin's projections of the states", "program": "our DFT code", "known_error": "In our tests on 61 crystals, our DFT code and VASP agreed within 0.05 eV on a centre and 1 point on a share nine times in ten, but another choice of orbitals often changes a share by 10 to 60% of itself, and typically moves a centre by 0.1 eV, or by 0.3 for an early metal's d and 0.7 for a metal's p."}, "notes": ["Our DFT code projects the states on free atoms' orbitals, made orthogonal by Löwdin's method, and our own script averages over energy, so counts and shares are approximate.", "A shell's centre is the mean energy of the middle 80% of its filled states, over all its element's atoms, and its marks are the means around their 10% and 90% points. Its count includes its share of the bonds, so a formally empty shell has one too.", "Energies are from the valence-band top, and states are counted down to −12 eV, or −17 for Ba 5p, Al 3p, U 6d and S 3p. A shell may have gaps between its marks, so its centre is a mean and needn't be a level. Weight in a distant band can pull a mark far out, and the centre too.", "In reality the 5f states of U are much changed by spin–orbit coupling and by correlation, which are left out, so their figures are only a rough guide.", "The shares of the highest filled and the lowest empty state are means over any states that are degenerate with them. Those within 0.3 eV can differ, since a flatter band nearby can outweigh that state.", "The rest of the states lies in shells that aren't named, such as most elements' outer s, or in no orbital, as between the atoms. Most metals' empty p shells aren't projected on, so their neighbours' counts and shares take in part of that weight.", "The empty d shell of Ba is projected on for the shares, and not for the counts.", "The d shells of Ba and U are wide enough to take in part of the neighbours' states, so their weight in the filled states can be too high.", "These states are calculated without spin–orbit coupling, which would split Ba 5p.", "The remaining notes are on the crystal's structure and ground state.", "A partly filled 5f shell has several states in r²SCAN, and a calculation can end in one that is up to 0.1 eV per atom above the lowest, with another gap and another ranking of the magnetic orders.", "The ground state's moments on uranium are the spins alone, without the orbital moments that spin–orbit coupling brings. The real moments on uranium, and their order, may be quite different, or they may vanish.", "r²SCAN puts the filled 5f levels of uranium too high and the empty ones too low, so the real gap may be much wider than r²SCAN's.", "r²SCAN can choose the wrong magnetic order, or give one to a crystal that really has none."], "structure": {"cell": {"a": 9.933}, "sites": [["Ba", "8c", 0.25, 0.25, 0.25], ["Al", "4a", 0, 0, 0], ["U", "4b", 0.5, 0.5, 0.5], ["S", "24e", 0.2409, 0, 0]], "relaxed_in": "r²SCAN", "starting_structure": "a calculated one from the Alexandria database"}, "values": {"filled_shells": {"Ba 5p": {"electrons_per_atom": 6.0, "centre_eV": -12.8, "lower_mark_eV": -13.2, "upper_mark_eV": -12.1}, "Al 3p": {"electrons_per_atom": 1.8, "centre_eV": null, "lower_mark_eV": null, "upper_mark_eV": -3.2}, "U 6d": {"electrons_per_atom": 2.9, "centre_eV": null, "lower_mark_eV": null, "upper_mark_eV": -2.1}, "U 5f": {"electrons_per_atom": 2.9, "centre_eV": -1.19, "lower_mark_eV": -2.8, "upper_mark_eV": -0.2}, "S 3p": {"electrons_per_atom": 4.8, "centre_eV": -2.32, "lower_mark_eV": -4.4, "upper_mark_eV": -0.8}}, "shares_within_0.3_eV_of_the_valence_band_top_percent": {"U 5f": 53, "S 3p": 45, "Ba 5d": 2, "the rest": 1}, "shares_within_0.3_eV_of_the_conduction_band_bottom_percent": {"U 5f": 75, "S 3p": 12, "Ba 5d": 2, "Al 3p": 1, "U 6d": 1, "the rest": 9}, "shares_of_the_highest_filled_state_percent": {"S 3p": 99, "the rest": 1}, "shares_of_the_lowest_empty_state_percent": {"U 5f": 77, "S 3p": 9, "Ba 5d": 3, "U 6d": 1, "the rest": 11}}, "ground_state": {"method": "r²SCAN", "program": "our DFT code", "energy_above_hull_meV_per_atom": 31, "magnetic_order": "antiferromagnetic"}, "notes_on_the_results": {"notes": ["Part of Al 3p lies far down, among the s bands, which pull its lower mark down to −12.9 eV, and can pull its centre too, which comes out at −7.61 eV, so neither is given as a value.", "Part of U 6d lies far down, among the s bands, which pull its lower mark down to −12.5 eV, and can pull its centre too, which comes out at −4.87 eV, so neither is given as a value.", "The highest energy at which Ba 5p holds most of the states is −12.36 eV, with no empty range between that and the next filled states."]}, "run_times": {"this_property": ["Our DFT code, r²SCAN single point with density of states, 2 runs (20 atoms, 48 k-points, 384-point k-mesh for the density of states, spin-polarised): 81 to 98 s each on 16 vCPUs (Intel Xeon).", "Of these, the runs added for the analysis of the shells (methods run: r²SCAN) used 26 vCPU-minutes.", "Of these, the runs added for the analysis of the band edges (methods run: r²SCAN) used 22 vCPU-minutes.", "A calculation may also rest on runs that weren't added for it."]}}